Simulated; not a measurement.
{"material": "amorphous SiO₂/largely crystalline HfO₂ with an oxide layer of Y, at 10.9×10¹⁴ cations/cm²", "family": "thinner and thicker dipole layers between amorphous silica and largely crystalline hafnia", "design": {"dopant": "Y", "codopant": null, "share": 50, "cations": 12}, "added_cations_1e14_per_cm2": {"Y": 10.88}, "method": "Learned potentials made this structure. NEP89 quenched the two films, and PET-MAD relaxed them, and then, with every mass set to 25 u, melted the middle of the stack at 5000 K, held it at 3200 K for 4.5 ps, cooled it to 1400 K in 9 ps and then to 100 K, and relaxed it. r²SCAN at 500 eV (PAW, Γ point, dipole correction) then relaxed it for up to 12 steps, towards 0.12 eV/Å. Atoms tagged 0 stayed where the potentials put them, and those tagged 2 moved as one body. The undoped stacks' and crystalline oxides' values were calculated beforehand in the DFT code, with the same PAW files. A threshold shift is the vacuum step of a blank, which is the same stack with a layer of HfO₂, less this stack's. The blank's layer has as many cations as this one. What HSE06 adds to the blank is taken from a blank with eight. No cell was tested for whether bonds still join the silica to the hafnia.", "check_against_measurements": "At this dose the method failed its check. With La, Al and Y, mean shifts from the blank were 0.37 V off, where predicting no shift gives 0.29, though the three came out in the measured order. From the stack with no layer, which wasn't the check's zero, they were 0.20 V off. The measured values were interpolated or scaled from other doses, and the other elements and quantities are unchecked at this one. Measured with Y alone, in other stacks: −0.14 V for 0.1 nm of its oxide, and −0.22 V for 0.7 nm (Zheng et al., IEEE Transactions on Electron Devices, 2022).", "limits": "There is no silicon channel, gate metal or fixed charge, and the layer was put at the interface by hand. The potentials have no explicit long-range electrostatics. PET-MAD's energies favour large dipoles more than r²SCAN's do, so it probably exaggerates differences between layers. The slab's free faces can set its gap. The melt's height is fixed by an assumed volume for each oxide, which the added thickness mostly repeats.", "note": "This is one small glass. Its step scatters from glass to glass by 0.6 to 1.2 V, depending on the layer, so only the mean of many is a prediction. A state's shares are as the DFT code divides it among the atoms, and another division would give other shares.", "zero_of_the_shifts": "The blank only adds HfO₂ to HfO₂, which should shift nothing, yet its vacuum step lies 0.41 ± 0.05 V from that of the stack with no layer, for an unknown cause. So the zero of these shifts is unsure by about that much, and those from the blank were mostly more negative than the measured ones.", "threshold_shift_of_all_cells_V": {"mean": -0.667, "standard_error": 0.079, "cells": 128, "mean_from_the_stack_with_no_layer": -0.257}, "r2SCAN": {"vacuum_step_hafnia_less_silica_eV": -0.653, "slab_gap_eV": 4.071, "highest_filled_state_shares": {"O": 0.95, "Si": 0.0, "Hf": 0.05, "Y": 0.0}, "lowest_empty_state_shares": {"O": 0.54, "Si": 0.03, "Hf": 0.26, "Y": 0.17}, "threshold_shift_V": -1.125, "largest_force_left_eV_per_angstrom": 1.022, "dopants": {"Y": {"effective_coordination_number": 5.28, "oxygen_bond_angstrom": 2.275, "share_of_its_oxygens_on_Si": 0.44, "share_of_its_oxygens_on_Hf": 0.58}}, "Si_O_Si_bridges": 40, "oxygens_on_one_Si": 17, "O_O_bonds": 0}, "structure_from_the_learned_potentials": {"cell_angstrom": [10.5, 10.5, 30.0], "elements": "O O O Si O O Si Si O O O O O O Si O O Si Si O O O Si O O Si Si Si Si O O O Si Si O O O O O O O O O Si O Si O O O O O O Si Si Si O Si O Si O Si O O Si O Si Si O O O O O O O Hf O O O Hf O O O Hf O O O O Hf Hf Hf O Hf Hf Hf O Hf Hf O Hf O Hf Hf O O O Hf Hf O O O O O Hf O O O Hf O O O Hf Hf O Hf O Hf Hf O O O O O O O O O Hf O O O O O O O Y Y O Y O O O O Y O Y O O Y O Y Y O Y O Y O Y O Y O O O O O", "tags": "001010111011001110000110000011110101011110001100110011000111111100001100212122211211121222112121112111212212211112122212222121111112221122221212111111111111111111111111111111", "positions_angstrom": [[1.993, 1.491, 8.646], [4.124, 2.274, 7.249], [3.456, 8.806, 9.797], [9.264, 4.665, 5.724], [8.78, 9.095, 10.0], [5.684, 2.677, 5.217], [4.831, 8.961, 8.954], [2.847, 3.76, 12.981], [7.971, 1.002, 9.884], [8.797, 4.752, 7.279], [7.332, 9.336, 12.212], [1.42, 5.802, 9.526], [2.145, 7.383, 7.709], [10.11, 0.345, 8.401], [5.745, 6.128, 9.413], [9.026, 7.185, 11.944], [3.156, 3.57, 9.577], [0.971, 0.713, 7.638], [4.201, 2.12, 5.643], [4.209, 0.537, 5.281], [8.827, 8.846, 5.734], [1.359, 3.09, 13.413], [8.673, 10.35, 8.986], [0.707, 1.694, 6.355], [6.186, 9.282, 5.713], [2.077, 8.446, 6.476], [9.853, 7.606, 6.044], [4.667, 9.713, 6.102], [5.612, 2.649, 12.467], [4.856, 9.083, 12.428], [5.912, 2.287, 14.048], [6.56, 4.868, 8.646], [0.854, 7.152, 8.673], [0.009, 3.722, 14.26], [7.365, 2.613, 7.348], [4.181, 5.821, 9.824], [4.688, 10.034, 7.69], [5.504, 7.524, 8.524], [1.983, 7.848, 11.992], [0.877, 8.398, 9.734], [3.793, 2.488, 12.489], [10.065, 7.369, 7.67], [2.804, 2.816, 5.07], [7.881, 3.848, 8.266], [4.101, 9.806, 15.186], [8.347, 2.327, 10.705], [1.689, 9.894, 7.081], [1.978, 3.761, 7.347], [10.069, 5.126, 13.596], [6.59, 6.466, 10.731], [3.549, 8.567, 5.801], [7.71, 10.076, 7.737], [3.242, 6.899, 15.897], [2.795, 5.071, 10.147], [2.926, 2.761, 8.216], [8.186, 3.61, 5.051], [1.425, 3.113, 5.962], [5.88, 9.681, 9.971], [8.769, 8.732, 11.578], [9.894, 9.464, 12.489], [5.941, 9.916, 11.539], [9.631, 2.207, 11.589], [5.57, 4.31, 12.622], [2.114, 8.863, 10.753], [9.304, 6.249, 5.308], [7.235, 2.443, 5.726], [7.643, 9.903, 6.127], [7.726, 0.898, 5.435], [8.64, 3.525, 9.628], [2.576, 4.812, 11.767], [0.268, 4.088, 5.391], [0.856, 7.983, 5.492], [8.324, 4.823, 24.896], [6.658, 8.951, 18.183], [1.78, 3.07, 24.52], [2.168, 1.342, 16.407], [8.322, 1.324, 24.892], [0.308, 10.072, 23.135], [9.694, 8.321, 23.422], [3.806, 10.072, 18.791], [7.026, 6.185, 13.981], [0.306, 3.073, 23.133], [5.191, 9.682, 16.971], [1.829, 8.888, 20.478], [0.003, 8.459, 15.463], [3.031, 10.078, 22.937], [4.626, 8.448, 21.294], [1.78, 10.071, 24.522], [1.78, 6.57, 24.516], [7.031, 6.571, 24.524], [1.891, 0.861, 20.486], [3.642, 3.154, 20.573], [4.446, 8.323, 23.419], [3.502, 10.135, 20.866], [3.074, 8.323, 24.888], [7.492, 9.178, 19.986], [2.407, 7.914, 18.829], [3.153, 2.659, 18.602], [7.027, 3.071, 24.521], [4.001, 6.802, 19.23], [0.076, 10.184, 20.426], [0.08, 3.122, 20.265], [0.632, 1.322, 24.948], [2.353, 5.822, 16.77], [3.075, 4.821, 24.887], [9.694, 1.321, 23.421], [1.802, 9.422, 15.727], [5.883, 8.325, 24.949], [5.556, 3.07, 23.131], [9.136, 6.755, 17.687], [9.691, 1.376, 21.227], [9.543, 8.508, 21.192], [6.211, 2.799, 17.831], [3.033, 6.573, 22.933], [9.505, 4.591, 21.164], [5.559, 6.573, 23.134], [4.442, 1.321, 23.421], [0.633, 4.824, 24.946], [10.328, 4.218, 18.494], [8.282, 10.072, 22.938], [7.03, 10.072, 24.521], [9.692, 4.822, 23.421], [8.325, 8.321, 24.894], [2.147, 0.92, 18.313], [0.634, 8.319, 24.947], [5.205, 6.631, 20.711], [0.239, 5.716, 17.338], [6.794, 9.339, 15.546], [6.732, 0.312, 20.522], [8.035, 2.641, 18.886], [9.187, 9.67, 19.025], [8.281, 6.572, 22.938], [0.309, 6.571, 23.127], [5.882, 4.821, 24.946], [4.357, 1.395, 21.323], [0.259, 1.547, 18.769], [4.445, 4.821, 23.417], [5.88, 1.321, 24.947], [3.028, 3.067, 22.934], [3.073, 1.323, 24.897], [4.511, 4.854, 21.318], [8.278, 3.075, 22.937], [1.784, 3.848, 20.598], [5.561, 10.072, 23.128], [9.338, 6.501, 20.204], [7.446, 1.177, 15.098], [4.93, 3.954, 16.816], [5.896, 7.983, 14.058], [3.408, 4.264, 14.418], [4.717, 6.584, 15.355], [7.111, 7.101, 20.271], [0.453, 4.055, 15.873], [9.514, 2.466, 17.117], [9.536, 2.424, 14.41], [8.786, 8.93, 16.875], [1.332, 9.512, 17.789], [0.892, 6.677, 19.002], [7.256, 2.31, 20.9], [8.976, 0.513, 16.419], [0.407, 0.88, 12.572], [2.844, 3.516, 16.468], [3.402, 8.184, 16.96], [0.387, 7.387, 13.321], [7.092, 2.879, 11.578], [5.746, 4.552, 14.838], [5.566, 0.949, 11.939], [7.674, 5.333, 12.12], [5.789, 1.047, 16.98], [3.6, 0.226, 13.183], [1.646, 0.011, 14.121], [2.281, 7.57, 14.782], [5.587, 3.174, 19.718], [7.493, 3.136, 16.256], [2.062, 10.39, 11.394]]}, "structure_after_r2SCAN": {"cell_angstrom": [10.5, 10.5, 30.0], "elements": "O O O Si O O Si Si O O O O O O Si O O Si Si O O O Si O O Si Si Si Si O O O Si Si O O O O O O O O O Si O Si O O O O O O Si Si Si O Si O Si O Si O O Si O Si Si O O O O O O O Hf O O O Hf O O O Hf O O O O Hf Hf Hf O Hf Hf Hf O Hf Hf O Hf O Hf Hf O O O Hf Hf O O O O O Hf O O O Hf O O O Hf Hf O Hf O Hf Hf O O O O O O O O O Hf O O O O O O O Y Y O Y O O O O Y O Y O O Y O Y Y O Y O Y O Y O Y O O O O O", "tags": "001010111011001110000110000011110101011110001100110011000111111100001100212122211211121222112121112111212212211112122212222121111112221122221212111111111111111111111111111111", "positions_angstrom": [[1.993, 1.491, 8.646], [4.124, 2.274, 7.249], [3.546, 8.742, 9.734], [9.264, 4.665, 5.724], [8.869, 9.082, 9.936], [5.684, 2.677, 5.217], [4.895, 8.902, 8.878], [3.101, 3.712, 12.791], [7.945, 0.993, 9.825], [8.797, 4.752, 7.279], [7.454, 9.291, 12.108], [1.413, 5.802, 9.521], [2.145, 7.383, 7.709], [10.11, 0.345, 8.401], [5.786, 6.148, 9.363], [9.188, 7.146, 11.756], [3.16, 3.585, 9.562], [0.971, 0.713, 7.638], [4.201, 2.12, 5.643], [4.209, 0.537, 5.281], [8.827, 8.846, 5.734], [1.624, 3.029, 13.143], [8.687, 10.346, 8.961], [0.707, 1.694, 6.355], [6.186, 9.282, 5.713], [2.077, 8.446, 6.476], [9.853, 7.606, 6.044], [4.667, 9.713, 6.102], [5.872, 2.434, 12.3], [4.994, 9.18, 12.432], [5.847, 1.995, 13.905], [6.603, 4.888, 8.635], [0.854, 7.152, 8.673], [0.203, 3.674, 13.778], [7.365, 2.613, 7.348], [4.21, 5.837, 9.691], [4.688, 10.034, 7.69], [5.555, 7.487, 8.39], [2.086, 7.687, 11.804], [0.934, 8.436, 9.691], [3.999, 2.47, 12.213], [10.065, 7.369, 7.67], [2.804, 2.816, 5.07], [7.881, 3.848, 8.266], [4.074, 10.058, 15.245], [8.612, 2.18, 10.689], [1.689, 9.894, 7.081], [1.978, 3.761, 7.347], [10.174, 4.879, 12.849], [6.566, 6.543, 10.719], [3.549, 8.567, 5.801], [7.71, 10.076, 7.737], [3.629, 6.744, 15.528], [2.839, 5.106, 10.087], [2.926, 2.761, 8.216], [8.186, 3.61, 5.051], [1.425, 3.113, 5.962], [6.008, 9.514, 9.885], [8.918, 8.709, 11.498], [10.002, 9.404, 12.469], [6.056, 9.877, 11.418], [10.138, 1.962, 10.978], [5.986, 4.053, 12.248], [2.223, 8.828, 10.686], [9.304, 6.249, 5.308], [7.235, 2.443, 5.726], [7.643, 9.903, 6.127], [7.726, 0.898, 5.435], [8.509, 3.504, 9.713], [2.755, 4.894, 11.721], [0.268, 4.088, 5.391], [0.856, 7.983, 5.492], [8.816, 4.806, 24.472], [7.018, 8.939, 17.929], [2.272, 3.054, 24.096], [2.094, 1.834, 16.19], [8.814, 1.307, 24.468], [0.8, 10.055, 22.711], [10.187, 8.304, 22.997], [4.19, 9.997, 18.372], [7.405, 5.958, 13.701], [0.798, 3.056, 22.709], [5.535, 9.66, 16.719], [2.224, 8.841, 20.081], [0.356, 7.696, 15.455], [3.523, 10.062, 22.513], [5.095, 8.458, 20.869], [2.272, 10.055, 24.098], [2.273, 6.553, 24.092], [7.523, 6.554, 24.1], [2.315, 0.818, 19.992], [4.166, 3.1, 20.173], [4.939, 8.306, 22.995], [3.896, 10.094, 20.436], [3.567, 8.306, 24.464], [7.915, 9.194, 19.725], [2.759, 7.81, 18.463], [3.75, 2.463, 18.228], [7.519, 3.054, 24.097], [4.321, 6.698, 18.904], [0.479, 10.211, 19.944], [0.56, 3.143, 19.704], [1.124, 1.305, 24.524], [2.648, 5.774, 16.404], [3.567, 4.804, 24.463], [10.186, 1.305, 22.997], [2.138, 9.085, 15.438], [6.375, 8.308, 24.525], [6.048, 3.053, 22.707], [9.258, 6.6, 17.504], [10.158, 1.39, 20.806], [9.946, 8.526, 20.776], [6.712, 2.727, 17.448], [3.525, 6.556, 22.509], [9.97, 4.54, 20.673], [6.051, 6.556, 22.71], [4.934, 1.304, 22.997], [1.126, 4.807, 24.522], [10.989, 4.112, 17.876], [8.774, 10.055, 22.514], [7.522, 10.055, 24.097], [10.184, 4.805, 22.997], [8.817, 8.305, 24.47], [2.507, 0.909, 17.855], [1.126, 8.302, 24.523], [5.617, 6.612, 20.328], [0.413, 5.85, 16.78], [6.959, 9.121, 15.216], [7.23, 0.398, 20.128], [8.569, 2.669, 18.387], [9.535, 9.602, 18.608], [8.773, 6.555, 22.514], [0.801, 6.554, 22.703], [6.374, 4.804, 24.522], [4.782, 1.327, 20.902], [0.589, 1.362, 18.403], [4.938, 4.804, 22.993], [6.373, 1.304, 24.523], [3.52, 3.05, 22.51], [3.565, 1.306, 24.472], [5.002, 4.815, 20.914], [8.77, 3.058, 22.513], [2.297, 3.792, 20.072], [6.053, 10.056, 22.704], [9.69, 6.503, 19.797], [7.816, 1.138, 14.614], [5.395, 3.967, 16.574], [6.267, 7.748, 13.673], [3.734, 4.165, 14.208], [5.091, 6.408, 14.986], [7.502, 7.099, 19.94], [0.451, 4.323, 15.264], [10.063, 2.328, 16.606], [9.883, 2.276, 13.972], [8.944, 8.804, 16.598], [1.751, 9.481, 17.381], [1.142, 6.726, 18.501], [7.862, 2.372, 20.464], [9.305, 0.323, 15.909], [0.571, 0.802, 12.52], [3.24, 3.634, 16.362], [3.803, 7.997, 16.601], [0.576, 7.045, 13.07], [7.701, 2.403, 12.008], [6.116, 4.371, 14.561], [5.726, 0.954, 11.57], [7.959, 5.229, 11.756], [6.278, 0.964, 16.648], [3.805, 0.374, 13.195], [1.798, -0.129, 14.058], [2.721, 7.436, 14.372], [6.119, 3.147, 19.343], [7.86, 3.032, 15.726], [2.239, 10.303, 11.395]]}, "run_times": ["melt and quench of 2 cells with the learned potential PET-MAD, 64 runs (174 atoms): 2,222 to 5,512 s each on 4 vCPUs (AMD EPYC, Intel Xeon).", "r²SCAN relaxation, 128 runs (174 atoms): 111 to 937 s each on 16 vCPUs (AMD EPYC, Intel Xeon).", "HSE06 single point, 4 runs (174 atoms): 446 to 554 s each on 16 vCPUs (AMD EPYC)."]}